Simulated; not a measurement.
{"material": "P4/mbm YB₄(100) on P-6m2 WN(10-10)", "family": "joints between two conductors", "design": {"substrate": "WN", "film": "YB4", "fit": 1}, "method": "One abrupt interface between two stoichiometric slabs in vacuum, at 0 K, with the film strained to the substrate. Indices are on the axes of each space group's standard setting. Each crystal was relaxed beforehand in r²SCAN+rVV10 in VASP. The learned potential PET-MAD ranked its faces and endings, and with D3 chose the arrangement, and but for magnetic metals and some other magnets set the film's thinning and inner displacements and each slab's far face, which DFT holds as they are. r²SCAN+rVV10 in our DFT code (PAW, 480 eV, dipole correction) relaxed up to 6 Å on each side of the interface, and the same atoms of each slab alone, for up to three pairs of endings. The values are those of the pair with the highest work of separation less the cost of its two cuts, which is the potential's less what the bare slabs gain in DFT.", "check_against_measurements": {"summary": "The works were compared with published values for 30 pairs. The 6 pairs of solid elements, whose values rest on estimated surface energies, were 0.27 J/m² off (root mean square), but the 24 of a metal on a carbide, nitride or boride, mostly measured as liquid drops and then raised by 28% (the median by which the solid metals' calculated surface energies exceed their liquids' measured surface tensions), were 1.3 J/m² too high on average, and their differences hardly beat predicting none (1.15 against 1.26 J/m²). The work functions of 41 faces, nearly all of elements, were 0.31 eV off, and 0.11 eV too low on average. Works between other compounds, and the distance, are unchecked. About a fifth of the library was added after this comparison: most of its magnets, ordered alloys and semimetals, every crystal of over 24 atoms, and those with Pr, Nd or a noble gas.", "properties": {"work of separation": {"bar": "missed, with an error in a change of 1.18 J/m², against a bar of 0.45 and 1.44 for predicting no change", "least_change_taken_as_resolved": "1.45 J/m²"}, "contact potential": {"bar": "missed, with an error in a change of 0.41 eV, against a bar of 0.30 and 0.82 for predicting no change", "least_change_taken_as_resolved": "0.45 eV"}}}, "warnings": ["Nothing tests how far the two crystals would react in time, or whether this interface could be grown. Other faces, endings or oxygen contents can give very different values."], "substrate": {"formula": "WN", "space_group": "P-6m2", "lattice_lengths_A": [2.845, 2.845, 2.888], "face": "(10-10)", "cells_in_the_ending": 1, "outer_planes_before_relaxing": "N, W at 0.8 Å, N at 2.5 Å", "on_the_relaxed_bare_face": "each element's outermost atom lies at a depth of 0.0 Å for N and 0.7 Å for W", "bare_work_function_eV": 5.07}, "film": {"formula": "YB4", "space_group": "P4/mbm", "lattice_lengths_A": [7.096, 7.096, 4.013], "face": "(100)", "cells_in_the_ending": 1, "outer_planes_before_relaxing": "YB, B at 0.7 Å, B₃ at 1.2 Å, B at 1.6 Å", "on_the_relaxed_bare_face": "each element's outermost atom lies at a depth of 0.0 Å for Y and 0.0 Å for B", "note": "The lattice lengths are the unstrained crystal's, and the bare levels the strained film's.", "bare_work_function_eV": 3.8}, "fit": "3 cells of YB₄(100) on 10 of WN(10-10), with [011] along [1-21-3], in 82.2 Å² and 220 atoms; the film is strained by −0.5% and −3.3% in the plane and +0.5% along its normal", "values": {"work_of_separation_J_per_m2": 2.13, "shortest_distance_across_A": 1.53, "contact_potential_eV": -1.27}, "standard_errors": {}, "definitions": {"work_of_separation_J_per_m2": "The energy to part the interface into two relaxed slabs, with the film still strained.", "shortest_distance_across_A": "The shortest distance between an atom of the substrate and one of the film.", "contact_potential_eV": "The film's work function less the substrate's, on the bare faces that join."}, "search": ["the learned potential PET-MAD, with D3's dispersion, relaxed 32 placings, and has a work of separation of 1.95 J/m² for this one", "WN ends, before relaxing and in one cell of its face, in N, W at 0.8 Å, N at 2.5 Å", "YB₄ ends, before relaxing and in one cell of its face, in YB, B at 0.7 Å, B₃ at 1.2 Å, B at 1.6 Å"], "other_endings": [], "bonding": "shortest distance across 1.53 Å (B–N, the film's atom first); contacts within 1.17 times their covalent radii and 0.7 Å of both atoms' shortest: B–N 2.4 per nm² at 1.53 Å, B–W 1.2 per nm² at 2.12 Å, Y–N 7.3 per nm² at 2.29–2.94 Å, Y–W 1.2 per nm² at 2.97 Å", "structure": {"cell_A": [[5.69, 5.776, 0.0], [-5.69, 8.663, 0.0], [0.0, 0.0, 40.32]], "symbols": "W N W N W N W N W N W N W N W N W N W N W N W N W N W N W N W N W N W N W N W N W N W N W N W N W N W N W N W N W N W N W N W N W N W N W N W N W N W N W N W N W N W N W N W N W N W N W N W N W N W N Y B B B B B B B B Y Y B B B B B B B B Y Y B B B B B B B B Y Y B B B B B B B B Y Y B B B B B B B B Y Y B B B B B B B B Y Y B B B B B B B B Y Y B B B B B B B B Y Y B B B B B B B B Y Y B B B B B B B B Y Y B B B B B B B B Y Y B B B B B B B B Y", "substrate_atoms": 100, "positions_from_the_learned_potential_A": [[-2.84, 5.77, 7.37], [-1.42, 7.22, 8.09], [-1.42, 5.77, 9.74], [-0.0, 7.22, 10.58], [-2.84, 5.78, 12.22], [-1.42, 7.22, 13.04], [-1.43, 5.78, 14.66], [0.02, 7.22, 15.5], [-2.87, 5.76, 17.04], [-1.41, 7.13, 17.82], [-2.84, 8.66, 7.37], [-1.42, 10.11, 8.09], [-1.42, 8.66, 9.74], [-0.0, 10.11, 10.58], [-2.84, 8.66, 12.22], [-1.42, 10.11, 13.04], [-1.42, 8.65, 14.69], [-0.01, 10.07, 15.42], [-2.86, 8.67, 17.48], [-1.39, 10.13, 17.83], [0.0, 14.44, 7.37], [-4.27, 10.11, 8.09], [-4.27, 8.66, 9.74], [-2.85, 10.11, 10.58], [-5.69, 8.66, 12.22], [1.42, 1.44, 13.04], [-4.28, 8.67, 14.69], [-2.85, 10.14, 15.45], [-5.65, 8.65, 17.09], [1.38, 1.51, 17.84], [0.0, 2.89, 7.37], [1.42, 4.33, 8.09], [1.42, 2.89, 9.74], [2.84, 4.33, 10.58], [0.0, 2.89, 12.22], [1.42, 4.33, 13.04], [1.42, 2.88, 14.69], [2.85, 4.34, 15.46], [0.01, 2.89, 17.15], [1.46, 4.34, 17.81], [0.0, 5.77, 7.37], [1.42, 7.22, 8.09], [1.42, 5.77, 9.74], [2.84, 7.22, 10.58], [0.0, 5.78, 12.22], [1.42, 7.22, 13.04], [1.43, 5.78, 14.68], [2.84, 7.26, 15.55], [0.01, 5.76, 17.12], [1.31, 7.32, 18.16], [0.0, 8.66, 7.37], [1.42, 10.11, 8.09], [1.42, 8.66, 9.74], [-2.85, 4.33, 10.58], [0.0, 8.66, 12.22], [1.42, 10.11, 13.04], [1.43, 8.66, 14.7], [-2.84, 4.33, 15.44], [-0.04, 8.69, 17.12], [1.42, 10.1, 17.78], [0.0, 11.55, 7.37], [-4.27, 7.22, 8.09], [1.42, 11.55, 9.74], [-2.85, 7.22, 10.58], [0.0, 11.55, 12.22], [-4.27, 7.22, 13.04], [1.42, 11.55, 14.64], [-2.85, 7.2, 15.45], [-0.03, 11.51, 17.05], [-4.35, 7.13, 17.79], [-2.84, 11.55, 7.37], [-1.42, 12.99, 8.09], [-1.42, 11.55, 9.74], [-0.0, 13.0, 10.58], [-2.84, 11.55, 12.22], [4.27, 4.33, 13.04], [-1.44, 11.54, 14.66], [-0.0, 13.0, 15.44], [-2.84, 11.5, 17.11], [-1.39, 12.97, 17.88], [2.85, 5.77, 7.37], [4.27, 7.22, 8.09], [4.27, 5.77, 9.74], [-0.0, 1.45, 10.58], [2.84, 5.78, 12.22], [4.27, 7.22, 13.04], [4.26, 5.78, 14.68], [-0.01, 1.46, 15.49], [2.87, 5.77, 17.1], [4.31, 7.11, 18.1], [2.85, 8.66, 7.37], [-1.42, 4.33, 8.09], [-1.42, 2.89, 9.74], [-0.0, 4.33, 10.58], [2.84, 8.66, 12.22], [-1.42, 4.33, 13.04], [-1.43, 2.89, 14.71], [-0.0, 4.33, 15.47], [2.83, 8.68, 17.2], [-1.44, 4.37, 17.89], [1.3, 1.92, 32.94], [-0.13, 4.13, 32.95], [0.74, 7.29, 32.17], [0.29, 5.69, 32.12], [1.1, 4.23, 31.75], [-1.15, 4.81, 31.75], [-0.34, 3.32, 31.36], [-0.81, 1.73, 31.06], [0.04, 4.76, 30.46], [2.46, 6.13, 30.43], [1.53, 2.83, 29.46], [-0.9, 1.42, 29.36], [0.14, 5.13, 28.78], [0.61, 6.71, 28.4], [3.6, 7.23, 28.13], [0.16, 0.87, 28.13], [-0.64, 2.36, 27.86], [-0.18, 3.95, 27.51], [0.87, 7.64, 26.88], [2.23, 5.28, 26.83], [1.28, 1.91, 25.88], [-0.08, 4.27, 25.82], [0.77, 7.32, 25.2], [0.31, 5.73, 24.87], [1.12, 4.24, 24.58], [-1.14, 4.83, 24.58], [-0.34, 3.34, 24.29], [-0.79, 1.74, 23.9], [0.06, 4.81, 23.36], [2.49, 6.2, 23.26], [1.52, 2.76, 22.35], [-0.89, 1.38, 22.19], [0.16, 5.16, 21.68], [0.62, 6.71, 21.23], [3.6, 7.25, 20.97], [0.15, 0.89, 20.86], [-0.65, 2.39, 20.71], [-0.19, 3.93, 20.73], [1.01, 7.63, 19.66], [2.17, 5.06, 19.88], [3.2, 8.65, 32.94], [1.76, 10.86, 32.95], [-3.05, 8.25, 32.17], [-3.51, 6.66, 32.12], [-2.7, 5.19, 31.75], [0.75, 11.55, 31.75], [1.55, 10.06, 31.36], [1.08, 8.47, 31.06], [-3.76, 5.72, 30.46], [-1.34, 7.1, 30.43], [-2.26, 3.79, 29.46], [1.0, 8.16, 29.36], [-3.65, 6.09, 28.78], [-3.18, 7.67, 28.4], [-0.19, 8.19, 28.13], [2.06, 7.61, 28.13], [1.25, 9.1, 27.86], [1.72, 10.69, 27.51], [-2.93, 8.6, 26.88], [-1.56, 6.25, 26.83], [3.18, 8.65, 25.88], [1.82, 11.01, 25.82], [-3.03, 8.28, 25.2], [-3.49, 6.69, 24.86], [-2.68, 5.2, 24.58], [0.76, 11.57, 24.58], [1.55, 10.08, 24.29], [1.07, 8.49, 23.89], [-3.74, 5.77, 23.35], [-1.31, 7.16, 23.25], [-2.28, 3.73, 22.35], [0.97, 8.13, 22.19], [-3.64, 6.1, 21.66], [-3.18, 7.67, 21.27], [-0.18, 8.18, 20.85], [2.07, 7.61, 20.98], [1.27, 9.08, 20.67], [1.71, 10.64, 20.69], [-2.91, 8.65, 19.75], [-1.6, 6.07, 19.85], [-0.6, 9.62, 32.94], [-2.03, 11.83, 32.95], [4.54, 6.33, 32.17], [4.08, 4.73, 32.12], [-0.8, 11.93, 31.75], [2.64, 3.85, 31.75], [-2.24, 11.02, 31.36], [-2.71, 9.43, 31.06], [-1.86, 12.46, 30.46], [-5.13, 8.06, 30.43], [-0.36, 10.53, 29.46], [-2.8, 9.12, 29.36], [3.94, 4.16, 28.78], [4.4, 5.75, 28.4], [-3.99, 9.16, 28.13], [-1.73, 8.57, 28.13], [-2.54, 10.06, 27.86], [-2.08, 11.65, 27.51], [4.66, 6.68, 26.88], [0.33, 12.99, 26.83], [-0.62, 9.62, 25.88], [-1.98, 11.97, 25.82], [4.56, 6.36, 25.2], [4.1, 4.76, 24.86], [-0.78, 11.94, 24.57], [2.65, 3.87, 24.57], [-2.23, 11.04, 24.3], [-2.71, 9.45, 23.92], [-1.84, 12.51, 23.35], [-5.1, 8.12, 23.24], [-0.39, 10.47, 22.31], [-2.8, 9.09, 22.23], [3.95, 4.18, 21.66], [4.4, 5.76, 21.21], [-4.0, 9.15, 20.93], [-1.72, 8.56, 20.94], [-2.55, 10.05, 20.72], [-2.12, 11.61, 20.7], [4.59, 6.92, 19.61], [0.29, 12.87, 19.84]], "relaxed_positions_A": [[-2.84, 5.77, 7.37], [-1.42, 7.22, 8.09], [-1.42, 5.77, 9.74], [-0.0, 7.22, 10.58], [-2.84, 5.78, 12.22], [-1.42, 7.22, 13.04], [-1.41, 5.78, 14.66], [0.01, 7.25, 15.5], [-2.86, 5.8, 17.05], [-1.43, 7.14, 17.83], [-2.84, 8.66, 7.37], [-1.42, 10.11, 8.09], [-1.42, 8.66, 9.74], [-0.0, 10.11, 10.58], [-2.84, 8.66, 12.22], [-1.42, 10.11, 13.04], [-1.43, 8.66, 14.67], [-0.02, 10.08, 15.43], [-2.86, 8.7, 17.73], [-1.39, 10.16, 17.88], [0.0, 14.44, 7.37], [-4.27, 10.11, 8.09], [-4.27, 8.66, 9.74], [-2.85, 10.11, 10.58], [-5.69, 8.66, 12.22], [1.42, 1.44, 13.04], [-4.28, 8.67, 14.68], [-2.85, 10.17, 15.42], [-5.64, 8.66, 17.08], [1.38, 1.54, 17.86], [0.0, 2.89, 7.37], [1.42, 4.33, 8.09], [1.42, 2.89, 9.74], [2.84, 4.33, 10.58], [0.0, 2.89, 12.22], [1.42, 4.33, 13.04], [1.41, 2.9, 14.69], [2.86, 4.31, 15.47], [0.03, 2.9, 17.18], [1.46, 4.35, 17.85], [0.0, 5.77, 7.37], [1.42, 7.22, 8.09], [1.42, 5.77, 9.74], [2.84, 7.22, 10.58], [0.0, 5.78, 12.22], [1.42, 7.22, 13.04], [1.45, 5.8, 14.71], [2.85, 7.31, 15.55], [-0.01, 5.78, 17.14], [1.29, 7.37, 18.18], [0.0, 8.66, 7.37], [1.42, 10.11, 8.09], [1.42, 8.66, 9.74], [-2.85, 4.33, 10.58], [0.0, 8.66, 12.22], [1.42, 10.11, 13.04], [1.43, 8.66, 14.7], [-2.84, 4.32, 15.45], [-0.06, 8.71, 17.13], [1.42, 10.12, 17.83], [0.0, 11.55, 7.37], [-4.27, 7.22, 8.09], [1.42, 11.55, 9.74], [-2.85, 7.22, 10.58], [0.0, 11.55, 12.22], [-4.27, 7.22, 13.04], [1.41, 11.54, 14.64], [-2.86, 7.15, 15.39], [-0.02, 11.52, 17.1], [-4.34, 7.14, 17.8], [-2.84, 11.55, 7.37], [-1.42, 12.99, 8.09], [-1.42, 11.55, 9.74], [-0.0, 13.0, 10.58], [-2.84, 11.55, 12.22], [4.27, 4.33, 13.04], [-1.43, 11.56, 14.66], [-0.0, 12.98, 15.44], [-2.83, 11.49, 17.14], [-1.38, 12.98, 17.94], [2.85, 5.77, 7.37], [4.27, 7.22, 8.09], [4.27, 5.77, 9.74], [-0.0, 1.45, 10.58], [2.84, 5.78, 12.22], [4.27, 7.22, 13.04], [4.27, 5.79, 14.71], [-0.01, 1.51, 15.5], [2.89, 5.77, 17.06], [4.33, 7.13, 18.13], [2.85, 8.66, 7.37], [-1.42, 4.33, 8.09], [-1.42, 2.89, 9.74], [-0.0, 4.33, 10.58], [2.84, 8.66, 12.22], [-1.42, 4.33, 13.04], [-1.41, 2.9, 14.72], [0.0, 4.36, 15.47], [2.82, 8.73, 17.19], [-1.45, 4.4, 17.94], [1.31, 1.93, 32.98], [-0.13, 4.14, 32.98], [0.75, 7.3, 32.21], [0.29, 5.71, 32.16], [1.1, 4.24, 31.79], [-1.14, 4.82, 31.79], [-0.34, 3.34, 31.4], [-0.81, 1.74, 31.09], [0.04, 4.78, 30.5], [2.46, 6.15, 30.47], [1.54, 2.84, 29.5], [-0.89, 1.43, 29.4], [0.15, 5.14, 28.82], [0.61, 6.72, 28.44], [3.6, 7.24, 28.17], [0.17, 0.88, 28.17], [-0.64, 2.37, 27.9], [-0.18, 3.96, 27.54], [0.87, 7.65, 26.92], [2.23, 5.3, 26.87], [1.29, 1.93, 25.92], [-0.08, 4.28, 25.86], [0.77, 7.33, 25.24], [0.31, 5.74, 24.91], [1.12, 4.25, 24.61], [-1.14, 4.84, 24.61], [-0.33, 3.35, 24.32], [-0.79, 1.75, 23.94], [0.07, 4.84, 23.38], [2.49, 6.21, 23.3], [1.53, 2.76, 22.4], [-0.89, 1.41, 22.21], [0.2, 5.19, 21.71], [0.65, 6.74, 21.23], [3.6, 7.27, 20.97], [0.16, 0.9, 20.88], [-0.64, 2.4, 20.74], [-0.19, 3.94, 20.8], [1.01, 7.68, 19.66], [2.24, 5.09, 19.88], [3.2, 8.67, 32.98], [1.77, 10.88, 32.98], [-3.05, 8.27, 32.21], [-3.5, 6.67, 32.16], [-2.69, 5.2, 31.79], [0.75, 11.56, 31.79], [1.56, 10.08, 31.4], [1.09, 8.48, 31.09], [-3.75, 5.74, 30.5], [-1.33, 7.11, 30.47], [-2.25, 3.81, 29.5], [1.0, 8.17, 29.4], [-3.65, 6.1, 28.82], [-3.18, 7.69, 28.44], [-0.19, 8.21, 28.17], [2.06, 7.62, 28.17], [1.26, 9.11, 27.9], [1.72, 10.7, 27.54], [-2.92, 8.61, 26.92], [-1.56, 6.26, 26.87], [3.18, 8.67, 25.92], [1.82, 11.02, 25.86], [-3.02, 8.3, 25.24], [-3.48, 6.71, 24.9], [-2.68, 5.21, 24.61], [0.76, 11.58, 24.62], [1.56, 10.08, 24.33], [1.09, 8.49, 23.94], [-3.73, 5.79, 23.39], [-1.3, 7.17, 23.32], [-2.29, 3.73, 22.4], [1.0, 8.16, 22.2], [-3.63, 6.13, 21.72], [-3.17, 7.69, 21.34], [-0.18, 8.2, 20.88], [2.09, 7.64, 20.98], [1.27, 9.12, 20.69], [1.71, 10.68, 20.72], [-2.91, 8.63, 19.84], [-1.6, 6.12, 19.89], [-0.59, 9.63, 32.98], [-2.02, 11.84, 32.98], [4.54, 6.34, 32.21], [4.08, 4.74, 32.16], [-0.8, 11.94, 31.79], [2.65, 3.86, 31.79], [-2.24, 11.04, 31.4], [-2.71, 9.44, 31.09], [-1.86, 12.48, 30.5], [-5.13, 8.07, 30.47], [-0.36, 10.54, 29.5], [-2.79, 9.13, 29.4], [3.94, 4.18, 28.82], [4.41, 5.76, 28.44], [-3.98, 9.17, 28.17], [-1.73, 8.58, 28.17], [-2.54, 10.07, 27.9], [-2.07, 11.66, 27.54], [4.66, 6.69, 26.92], [0.34, 13.0, 26.87], [-0.61, 9.63, 25.92], [-1.97, 11.98, 25.86], [4.56, 6.37, 25.24], [4.1, 4.78, 24.91], [-0.78, 11.96, 24.61], [2.66, 3.88, 24.61], [-2.23, 11.05, 24.34], [-2.7, 9.46, 23.99], [-1.83, 12.53, 23.38], [-5.1, 8.12, 23.31], [-0.39, 10.48, 22.36], [-2.79, 9.11, 22.3], [3.96, 4.2, 21.7], [4.4, 5.78, 21.24], [-3.99, 9.17, 21.01], [-1.71, 8.58, 21.03], [-2.54, 10.06, 20.79], [-2.12, 11.61, 20.73], [4.6, 6.95, 19.62], [0.32, 12.9, 19.86]], "largest_force_eV_per_A": 0.056}, "run_times": ["structure search with the learned potential PET-MAD and D3 (220 atoms): 365 s on 16 vCPUs (Intel Xeon).", "r²SCAN+rVV10 relaxation of a slab in our DFT code, 3 runs (100 to 220 atoms): 89 to 790 s each on 16 vCPUs (Intel Xeon).", "r²SCAN+rVV10 single point of a slab in our DFT code, 3 runs (100 to 220 atoms): 88 to 584 s each on 16 vCPUs (Intel Xeon)."]}